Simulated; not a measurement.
{"formula": "SrLaGa3O7", "space_group": "Cmm2", "property": "point defect", "of": {"defect": "La on Sr's site"}, "method": {"name": "DD-RSH-CAM supercell at one k-point, with the atoms held where r²SCAN left them after a search in PBEsol, and corrected for its size", "program": "VASP 6.6.1, with our DFT code for the band gap and the permittivities, and pydefect 0.10.1 for the correction"}, "notes": ["Charges from +1 to −1 were calculated, in a supercell of 48 atoms whose images lie 9.7 Å apart. There, at one mean-value k-point, away from Γ, VASP relaxed eleven defect structures with PBEsol, and then, with r²SCAN, the best at each charge that the defect held. A relaxation stops, often at its first step in the second functional, once it is predicted to gain under 4 meV more in the first or 8 meV in the second, and that gain is counted. One that runs out of steps may have up to 50 meV left. The size correction (after Kumagai and Oba) uses a static permittivity of 9.1 to 14.4 by axis.", "VASP then ran DD-RSH-CAM on four of the defect's structures and on the perfect cell, with the atoms held. Those are the states that were stable in r²SCAN or might become so, with any other spin that lay lowest in PBEsol but that neither of the two could hold, and the hybrid hasn't tested any other charge. The valence-band top is the perfect cell's highest level, moved by r²SCAN's step from its k-point to the true top, and the gap of 6.8 eV is DD-RSH-CAM's by our DFT code. DD-RSH-CAM's share of exact exchange falls from 100% at short range to 29% at long range, which is the inverse of the crystal's electronic permittivity, and is half way between at 0.3 Å.", "Where La has a partly filled d or f shell, its levels are less sure, since its structures and spins come from semilocal functionals, and a hybrid too can misplace such a shell.", "This La has its usual valence at a charge of +1, so at −1 the last electrons may be trapped on the host's atoms beside it. Only the nearest neighbours are listed, so longer bonds may be left out.", "In our tests on nine oxides of Zn, Cd or main-group metals, DD-RSH-CAM's gap was always wider than the measured one, by 0.7 eV on average. So this gap may be too wide, and levels may lie nearer one edge or both than is given.", "The remaining notes are on the crystal's structure and ground state.", "The gap in r²SCAN is typically 20 to 30% too narrow, by our tests."], "caution": "Some of these results are doubtful; see the notes after them.", "structure": {"cell": {"a": 11.395, "b": 11.372, "c": 5.336}, "sites": [["Sr", "4e", 0, 0.1616, 0], ["La", "4d", 0.3364, 0, 0.0173], ["Ga", "4c", 0.25, 0.25, 0.51], ["Ga", "4d", 0.144, 0, 0.4751], ["Ga", "4e", 0, 0.3565, 0.5426], ["O", "2a", 0, 0, 0.3273], ["O", "2b", 0, 0.5, 0.7067], ["O", "4d", 0.1485, 0, 0.8119], ["O", "4e", 0, 0.3683, 0.205], ["O", "8f", 0.1264, 0.2918, 0.7114], ["O", "8f", 0.2158, 0.1241, 0.305]], "relaxed_in": "r²SCAN", "starting_structure": "a calculated one from the Alexandria database"}, "values": {"host_band_gap_eV": 6.77, "stable_charges": [1, -1], "transition_levels": [{"charges": "+1/-1", "above_valence_band_eV": 6.31, "below_conduction_band_eV": 0.47}]}, "ground_state": {"method": "r²SCAN", "program": "our DFT code", "energy_above_hull_meV_per_atom": 0, "magnetic_order": "none"}, "notes_on_the_results": {"notes": ["As the Fermi level rises through the gap, the defect's charge goes from +1 to −1. (+1/−1) lies 6.31 eV above the valence-band top and 0.47 eV below the conduction-band bottom. It takes more than one electron at once (negative U), and there the charge 0 lies 0.24 eV higher.", "Counting from the valence-band top, the study from r²SCAN's energies, in HSE06's gap of 5.0 eV, has (+1/0) at 4.58 eV; (0/−1) unsettled at 4.84 eV. That puts (+1/0) 0.46 eV below HSE06's conduction-band bottom. That study's energy at a charge of 0 isn't plain r²SCAN's, whose self-interaction tends to spread a carrier. The trapped electron's energy is taken from its orbital, as calculated in the same structure without that carrier. Not all of that study's levels are settled.", "At a charge of +1, it has 8 O at 2.49 to 2.87 Å, where Sr had 8 O at 2.54 to 2.98 Å. At a charge of −1, it has 8 O at 2.45 to 2.87 Å, where Sr had 8 O at 2.54 to 2.98 Å.", "With self-interaction taken out, the study in r²SCAN traps an electron 0.46 eV from the conduction-band bottom, at a charge of 0. Methods can differ by half an eV or more on such a carrier, even on one structure."], "on_the_method": {"known_error": "This sort of defect wasn't checked systematically, but donors' levels deeper than 0.1 eV were 0.4 eV from measured ones on average, and anion vacancies' 0.2 eV."}}, "run_times": {"this_property": ["Our DFT code, r²SCAN DFPT permittivity and Born charges with their ground state (24 atoms, 24 k-points, further k-points of its own for the field's response): 27 s on 16 vCPUs (AMD EPYC).", "Our DFT code, RPA@r²SCAN dielectric matrix at one q-point with its ground state (24 atoms, 2 k-points, 1,442 empty bands, 150 eV screening cutoff): 34 s on 16 vCPUs (AMD EPYC).", "Our DFT code, DD-RSH-CAM single point (24 atoms, 16 k-points): 78 s on 16 vCPUs (AMD EPYC).", "Our DFT code, DD-RSH-CAM's screened stand-in single point with band energies (24 atoms, 16 k-points, bands at 1 k-point): 73 s on 16 vCPUs (AMD EPYC).", "Our DFT code, r²SCAN single point (24 atoms, 24 k-points): 16 s on 4 vCPUs (AMD EPYC).", "Our DFT code, HSE06 single point with band energies (24 atoms, 16 k-points, bands at 1 k-point): 93 s on 16 vCPUs (AMD EPYC).", "Our DFT code, r²SCAN single point with band energies (24 atoms, 54 k-points, bands at 4 k-points): 26 s on 4 vCPUs (AMD EPYC).", "Our DFT code, r²SCAN DFPT Γ-point phonons, permittivity and Born charges with their ground state (24 atoms, 24 k-points, further k-points of its own for the field's response): 74 s on 16 vCPUs (AMD EPYC).", "pydefect, finite-size charge corrections, 18 runs: 1 to 3 s each on 4 vCPUs, summing to 36 s.", "Its runs, timed or not, include those on the perfect crystal, and the semilocal search for the defect's structures."]}}